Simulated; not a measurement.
{"formula": "Mg2Pd3P2", "space_group": "C2/m", "property": "optical response and colour of a metal", "method": {"name": "r²SCAN", "program": "dft", "known_error": "In our tests on 21 metals, its reflectance near 633 nm missed the measured one by 4 percentage points in the median, but by 19 to 28 in copper, TiN and AuAl₂, and in an earlier test by 38 in VN."}, "notes": ["The spectrum is that of independent particles, without local fields or spin–orbit coupling. The free electrons' damping isn't calculated, but taken as 0.1 eV. The transitions between bands are smeared by 0.1 eV, and their lifetimes, which would smooth peaks and dips, are left out.", "A reflectance is a flat surface's at normal incidence, and the colour is that of its mirror reflection in daylight. They and ε are means over polarisations. The film is free-standing and has that mean ε, and the sunlight is AM1.5G. The sphere is far smaller than the wavelength, and a value for a range is a mean over photon energy.", "The lowest plasmon is taken as the first energy at which ε₁ rises through zero with an ε₂ under 2, or under 5 if that zero is sharp. The strongest peak of energy loss can lie far higher. Over 8 eV ε₁ often grazes zero, so the plasmon can be many eV wide, and another zero could have counted. Its energy hasn't been tested against measurement."], "structure": {"cell": {"a": 9.968, "b": 3.676, "c": 6.651, "beta": 114.83}, "sites": [["Mg", "4i", 0.3866, 0, 0.2369], ["Pd", "2a", 0, 0, 0], ["Pd", "4i", 0.1296, 0, 0.4574], ["P", "4i", 0.3385, 0, 0.7968]], "relaxed_in": "r²SCAN", "starting_structure": "a calculated one from the Alexandria database"}, "values": {"unscreened_plasma_energy_of_free_electrons_eV": 3.78, "least_unscreened_plasma_energy_over_polarisations_eV": 2.99, "polarisation_of_plasmon_and_onset": "in the direction in which the crystal conducts best", "lowest_plasmon_eV": 17.27, "interband_onset_eV": null, "reflectance_percent": {"450 nm": 40, "550 nm": 47, "633 nm": 48, "650 nm": 49}, "permittivity_at_633_nm": {"ε1": -0.7, "ε2": 14}, "interband_ε2": {"0.5 eV": 42, "0.75 eV": 40, "1 eV": 30, "1.25 eV": 20, "1.5 eV": 18, "2 eV": 14, "3 eV": 9.7, "5 eV": 7.1}, "plasmonic_quality_−ε1/ε2_at_633_nm": 0.05, "colour_CIELAB": {"L*": 74, "a*": -1, "b*": 7, "C*": 7}, "sunlight_absorbed_by_an_opaque_piece_percent": 47, "daylight_through_a_10_nm_film_percent": 34, "width_of_hyperbolic_range_eV": 0.0, "absorption_of_a_small_sphere_in_water_um2_per_um3": {"400 to 700 nm": 19, "700 to 1350 nm": 6.9}, "mean_interband_ε2_from_800_to_2500_nm": 29}, "ground_state": {"method": "r²SCAN", "program": "dft", "energy_above_hull_meV_per_atom": 81, "magnetic_order": "none"}, "notes_on_the_results": {"notes": ["The free electrons' plasma energy is 3.78 eV (4.3 at 52° from a, 3.9 along b and 3.0 at 28° from c). The plasmon is given for light polarised in the direction in which the crystal conducts best. That polarisation's ε₁ first rises through zero at 2.80 eV, but with an ε₂ of 9.1 that is too damped to count as a plasmon. The lowest zero that is sharp, or has little loss, is the plasmon at 17.27 eV.", "For light polarised in the direction in which the crystal conducts best, the ε₂ of the transitions between bands is already over 1 at 0.3 eV, the lowest energy that is looked at, so no onset is given. A clear window, in which it stays under 1 just above the plasmon, is looked for only where the plasmon lies under 5 eV.", "At 633 nm, by axis, ε is −8.7 + 17i at 56° from a, 1.5 + 13i along b and 5.1 + 11i at 32° from c. Depending on the polarisation, the reflectance runs from 38 to 62%, a contrast of 24 points.", "The absorption of a small sphere of it in water has no strong, clear peak between 0.5 and 5 eV, but rises to 63 μm² per μm³ by 5 eV. The sphere's plasmon needs ε₁ near −3.5 and a small ε₂.", "From 3.80 eV to 7.84 eV, ε₁ is negative for one polarisation and positive for another, and that is the widest of several such stretches. But to count as hyperbolic it has to be larger in size than ε₂ in both, and no such range is 0.05 eV wide. Within that stretch it comes nearest at 5.20 eV, where ε is −1.7 + 6.5i at 47° from c and 1.5 + 6.6i at 22° from a."]}, "run_times": {"this_property": ["r²SCAN single point with independent-particle optics (7 atoms, 525 k-points, 92 bands, k·p interpolation between the k-points): 1.8 min on 4 vCPUs (Intel Xeon)."]}}